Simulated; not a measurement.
{"layers_of": "CO", "formula": "CO", "series": "Only the coverage changes.", "face": "RuAl(100)", "about": "Part of a network of reactions for the thermal atomic layer deposition of RuAl on itself. The slab was cut from the crystal at rev-vdW-DF2's lattice (a = 2.993 Å), and is 8.8 Å thick, with its lowest 57% of atoms held and Al outermost. In rev-vdW-DF2 it had the lowest surface energy of 8 endings of 5 low-index faces that aren't polar, each in its smallest cell, at chemical potentials midway between those of the film's equilibria with its two neighbouring solids. In rev-vdW-DF2's tests of this slab with Cl, CO and an adatom, a finer k-mesh than the energies' moved an energy of adsorption by up to 0.02 eV (0.9%), a wider cell (where the site was the same) by 0.02 eV (0.9%), and more held layers by 0.02 eV (1.2%), where the percentages are of those energies' mean size.", "method": "Plane-wave PAW DFT in our DFT code. rev-vdW-DF2 made the structures and vibrations, from starts that learned potentials proposed, and r²SCAN+rVV10, optB88-vdW and RPBE are single points on those structures. optB88-vdW is close kin to rev-vdW-DF2, so their agreement shows little. RPBE has no dispersion, so it binds large fragments too weakly, to the slab and to each other. A star marks what is adsorbed. Energies are electronic, with no zero-point energy unless they say so. PET-MAD ran with D3 dispersion. The slab is Al48Ru36, with its lowest 48 atoms held, in a cell of 1.07 nm² by 25 Å, with a dipole correction. Its k-mesh is 2×2 shifted for structures and 3×3 for energies, which are extrapolated from a Gaussian smearing of 0.2 eV. Each energy had a search for lower electronic states. rev-vdW-DF2's also tested for a magnet, and the other methods have spin only where it found one. Each layer is the lowest that was found with every copy whole and touching the slab, and with no atom of the slab over about 1.8 Å from its site. It has to repeat with the cell, so an order that doesn't fit is missed. Copies may not come within bonding distance, of about 1.25 single bonds, except by metal, Si or B atoms, or as bare P. Nothing here tests a layer against breaking up, or against a compound of the film.", "known_errors": ["Against 9 binding energies of H, O and small molecules on Ru, Rh and Ir, derived from measurements, the mean absolute error was 0.33 eV (29% of the mean size) in rev-vdW-DF2, 0.49 (43%) in r²SCAN+rVV10, 0.33 (29%) in optB88-vdW and 0.29 (25%) in RPBE. In rev-vdW-DF2, all of them were too strong. RPBE's error is mostly that of NH₃ and two alkanes, which it binds too weakly or not at all. In rev-vdW-DF2, 7 differences between them of over 0.2 eV (0.61 on average) were 25% off, and 100% had the right sign. So rev-vdW-DF2 missed our pass mark (0.2 eV and 25%, with differences under 50% off and 85% right in sign). Trends between faces are barely tested. No measured case had a halogen, a precursor or a large ligand, or was on Mo or a compound.", "Against the 7 densest layers seen in vacuum on Ru and Rh, the mean absolute error was 0.10 of a layer (17% of the mean size) in rev-vdW-DF2, 0.14 (23%) in r²SCAN+rVV10, 0.10 (17%) in optB88-vdW and 0.08 (14%) in RPBE. Ours end where one more molecule binds by under 30 kT, partly at assumed temperatures, and Cl's and Br's were 56% and 31% too dense in rev-vdW-DF2, though slow sticking may limit the measured ones. Against 2 measured falls of binding with coverage on Ru, the mean absolute error was 0.18 eV (41% of the mean size) in rev-vdW-DF2, 0.15 (34%) in r²SCAN+rVV10, 0.18 (40%) in optB88-vdW and 0.07 (16%) in RPBE. So rev-vdW-DF2 met our pass mark (20% in the layers, and 0.2 eV and 50% in the falls). No measured case was of a large ligand, or on Mo or a compound.", "For 42 random fragments and faces, a search twice as long from another seed differed by 0.010 eV a copy on average over 216 counts (4% of their mean change with coverage), and 0.24 at worst, where no atom of the slab had moved by over 0.8 Å. Where one had, it was 0.037 eV a copy on average over 69 counts (11% of their mean change with coverage), and 0.23 at worst.", "In 54 random cases with no spin in the narrower cells, VASP's r²SCAN+rVV10 gave the changes in a copy's mean energy with coverage within 0.011 eV of this program's on average (2.4% of their mean size), and 0.05 eV at worst."], "search": "At each count the learned potential PET-MAD began 80 to 96 relaxations, of ordered and random arrangements and of changes to the lowest. Another learned potential also ranked the lowest, with short anneals. DFT relaxed up to 4 of each count, and a lower one may exist.", "reaction": "CO(g) → CO*", "how_to_read": "A further copy's energy is the mean for those added since the row before. Structures have z from the clean slab's highest atom. Only the last listed copy vibrates, with everything else still, and it needn't be a typical one.", "clean_face_in_rev-vdW-DF2": {"sides_Å": [[10.79, 0.0], [-4.15, 9.96]], "repeats_of_its_smallest_cell": 12, "work_function_eV": 3.36, "highest_atoms_Å": "Ru 2.91 7.06 -1.26; Ru 5.40 5.40 -1.26; Ru 7.89 3.74 -1.26; Ru -1.25 6.23 -1.26; Ru 1.25 4.57 -1.26; Ru 3.74 2.91 -1.26; Ru 6.23 1.25 -1.26; Ru 4.57 9.55 -1.26; Ru -0.42 2.08 -1.26; Ru 2.08 0.42 -1.26; Ru 0.42 8.72 -1.26; Ru 7.06 7.89 -1.26; Al 2.49 9.13 0.00; Al 4.98 7.47 0.00; Al 7.47 5.81 0.00; Al -1.66 8.30 0.00; Al 0.83 6.64 0.00; Al 3.32 4.98 0.00; Al 5.81 3.32 0.00; Al 8.30 1.66 0.00; Al -0.83 4.15 0.00; Al 1.66 2.49 0.00; Al 4.15 0.83 0.00; Al 0.00 0.00 0.00"}, "layers": [{"copies": 1, "per_nm²": 0.9, "each_further_copy_eV": {"rev-vdW-DF2": -0.86, "r²SCAN+rVV10": -0.86, "optB88-vdW": -0.87, "RPBE": -0.59, "range": "0.28 eV, 35% of their mean size (0.01 eV without RPBE)", "signs": "agree"}, "in_rev-vdW-DF2": {"copies_by_their_bonds": {"C to 1 Al": 1}, "bonds_to_the_slab_Å": {"C–Al": "2.02"}, "mean_bader_charge_e": -0.51, "work_function_eV": 3.6, "largest_move_of_a_slab_atom_Å": 0.11, "the_last_copy's_wavenumbers_cm-1": "37 41 281 316 317 1944", "structure_Å": "C 0.78 6.60 2.12; O 0.75 6.58 3.28"}}, {"copies": 2, "per_nm²": 1.9, "each_further_copy_eV": {"rev-vdW-DF2": -0.67, "r²SCAN+rVV10": -0.54, "optB88-vdW": -0.68, "RPBE": -0.1, "range": "0.58 eV, 117% of their mean size (0.14 eV without RPBE)", "signs": "agree"}, "mean_of_all_copies_eV": {"rev-vdW-DF2": -0.76, "r²SCAN+rVV10": -0.7, "optB88-vdW": -0.78, "RPBE": -0.34}, "in_rev-vdW-DF2": {"copies_by_their_bonds": {"C to 4 Al and 1 Ru; O to 2 Al": 1, "C to 1 Al": 1}, "bonds_to_the_slab_Å": {"C–Al": "1.99 to 2.40", "C–Ru": "2.28", "O–Al": "1.95"}, "to_the_nearest_other_copy_Å": "4.55", "mean_bader_charge_e": -1.49, "work_function_eV": 4.05, "largest_move_of_a_slab_atom_Å": 0.17, "the_last_copy_is_bonded": "C to 1 Al", "the_last_copy's_wavenumbers_cm-1": "36 41 279 316 321 1966", "structure_Å": "C 4.37 9.25 0.85; O 5.13 10.38 1.42; C 5.81 3.27 2.15; O 5.83 3.23 3.30"}}, {"copies": 6, "per_nm²": 5.6, "each_further_copy_eV": {"rev-vdW-DF2": -0.92, "r²SCAN+rVV10": -0.97, "optB88-vdW": -0.94, "RPBE": -0.65, "range": "0.32 eV, 37% of their mean size (0.05 eV without RPBE)", "signs": "agree"}, "mean_of_all_copies_eV": {"rev-vdW-DF2": -0.86, "r²SCAN+rVV10": -0.88, "optB88-vdW": -0.89, "RPBE": -0.55}, "in_rev-vdW-DF2": {"copies_by_their_bonds": {"C to 1 Al": 6}, "bonds_to_the_slab_Å": {"C–Al": "2.02 to 2.03"}, "to_the_nearest_other_copy_Å": "3.18 to 3.55", "mean_bader_charge_e": -0.47, "work_function_eV": 4.4, "largest_move_of_a_slab_atom_Å": 0.1, "the_last_copy's_wavenumbers_cm-1": "41 58 277 316 323 1952", "structure_Å": "C 8.43 1.61 2.11; O 8.47 1.59 3.26; C 1.79 2.42 2.09; O 1.84 2.40 3.25; C -1.46 8.26 2.09; O -1.33 8.24 3.24; C 5.64 3.26 2.10; O 5.56 3.20 3.24; C -0.85 4.41 2.09; O -0.85 4.51 3.24; C 2.25 9.10 2.10; O 2.12 9.11 3.24"}}, {"copies": 8, "per_nm²": 7.4, "each_further_copy_eV": {"rev-vdW-DF2": -0.89, "r²SCAN+rVV10": -0.92, "optB88-vdW": -0.93, "RPBE": -0.47, "range": "0.46 eV, 57% of their mean size (0.04 eV without RPBE)", "signs": "agree"}, "mean_of_all_copies_eV": {"rev-vdW-DF2": -0.87, "r²SCAN+rVV10": -0.89, "optB88-vdW": -0.9, "RPBE": -0.53}, "in_rev-vdW-DF2": {"copies_by_their_bonds": {"C to 1 Al": 8}, "bonds_to_the_slab_Å": {"C–Al": "2.02"}, "to_the_nearest_other_copy_Å": "3.20 to 3.25", "mean_bader_charge_e": -0.47, "work_function_eV": 4.67, "largest_move_of_a_slab_atom_Å": 0.09, "the_last_copy's_wavenumbers_cm-1": "59 71 280 324 329 1950", "structure_Å": "C 0.58 6.68 2.08; O 0.48 6.73 3.23; C 7.48 6.04 2.09; O 7.45 6.15 3.23; C -4.17 9.73 2.09; O -4.16 9.62 3.23; C 5.91 3.19 2.10; O 5.94 3.15 3.25; C 3.44 5.22 2.08; O 3.48 5.34 3.23; C 2.75 9.10 2.08; O 2.84 9.06 3.23; C 4.03 0.58 2.08; O 3.99 0.47 3.23; C 1.56 2.61 2.10; O 1.53 2.66 3.25"}}, {"copies": 12, "per_nm²": 11.2, "each_further_copy_eV": {"rev-vdW-DF2": -0.78, "r²SCAN+rVV10": -0.84, "optB88-vdW": -0.83, "RPBE": -0.17, "range": "0.67 eV, 102% of their mean size (0.06 eV without RPBE)", "signs": "agree"}, "mean_of_all_copies_eV": {"rev-vdW-DF2": -0.84, "r²SCAN+rVV10": -0.87, "optB88-vdW": -0.87, "RPBE": -0.41}, "in_rev-vdW-DF2": {"copies_by_their_bonds": {"C to 1 Al": 12}, "bonds_to_the_slab_Å": {"C–Al": "2.02"}, "to_the_nearest_other_copy_Å": "2.99", "mean_bader_charge_e": -0.46, "work_function_eV": 5.19, "largest_move_of_a_slab_atom_Å": 0.06, "the_last_copy's_wavenumbers_cm-1": "115 116 287 336 337 1954", "structure_Å": "C 3.32 4.98 2.08; O 3.32 4.98 3.23; C 6.64 9.96 2.08; O 6.64 9.96 3.23; C 7.47 5.81 2.08; O 7.46 5.81 3.23; C 2.49 9.13 2.08; O 2.48 9.14 3.23; C 0.83 6.64 2.08; O 0.83 6.64 3.23; C 8.30 1.66 2.08; O 8.30 1.66 3.23; C -1.66 8.30 2.08; O -1.66 8.30 3.23; C 5.81 3.32 2.08; O 5.81 3.32 3.23; C -0.83 4.15 2.08; O -0.84 4.15 3.23; C 1.66 2.49 2.08; O 1.65 2.49 3.23; C 4.15 0.83 2.08; O 4.14 0.83 3.23; C 4.98 7.47 2.08; O 4.97 7.47 3.23"}}, {"copies": 14, "per_nm²": 13.0, "each_further_copy_eV": {"rev-vdW-DF2": 0.07, "r²SCAN+rVV10": -0.13, "optB88-vdW": 0.17, "RPBE": 1.07, "range": "1.20 eV, 333% of their mean size (0.30 eV without RPBE)", "signs": "differ"}, "mean_of_all_copies_eV": {"rev-vdW-DF2": -0.71, "r²SCAN+rVV10": -0.77, "optB88-vdW": -0.73, "RPBE": -0.2}, "in_rev-vdW-DF2": {"copies_by_their_bonds": {"C to 1 Al": 12, "C to 4 Al and 1 Ru": 2}, "bonds_to_the_slab_Å": {"C–Al": "2.00 to 2.54", "C–Ru": "1.83"}, "to_the_nearest_other_copy_Å": "2.54 to 2.79", "mean_bader_charge_e": -0.49, "work_function_eV": 5.27, "largest_move_of_a_slab_atom_Å": 0.46, "the_last_copy_is_bonded": "C to 1 Al", "the_last_copy's_wavenumbers_cm-1": "159 195 295 346 364 1933", "structure_Å": "C 7.77 5.45 1.98; O 7.91 5.31 3.12; C -0.40 10.37 2.11; O -0.51 10.21 3.24; C 8.73 -0.38 1.03; O 8.75 -0.34 2.22; C 3.02 5.34 1.98; O 2.88 5.48 3.12; C 5.48 3.73 2.10; O 5.33 3.86 3.23; C 0.40 0.42 2.11; O 0.51 0.58 3.24; C 0.35 6.69 1.97; O 0.16 6.73 3.11; C 8.50 2.24 2.23; O 8.50 2.45 3.35; C 6.21 1.21 1.03; O 6.20 1.18 2.22; C -2.11 8.13 1.98; O -2.32 8.04 3.11; C 5.31 7.06 2.10; O 5.46 6.93 3.23; C 2.12 2.66 1.98; O 2.33 2.75 3.11; C 2.29 8.55 2.23; O 2.29 8.34 3.35; C -0.35 4.09 1.97; O -0.15 4.06 3.11"}}, {"copies": 16, "per_nm²": 14.9, "each_further_copy_eV": {"rev-vdW-DF2": 0.39, "r²SCAN+rVV10": 0.22, "optB88-vdW": 0.52, "RPBE": 1.47, "range": "1.25 eV, 192% of their mean size (0.30 eV without RPBE)", "signs": "agree"}, "mean_of_all_copies_eV": {"rev-vdW-DF2": -0.57, "r²SCAN+rVV10": -0.64, "optB88-vdW": -0.57, "RPBE": 0.01}, "in_rev-vdW-DF2": {"copies_by_their_bonds": {"C to 1 Al": 12, "C to 2 Al and 1 Ru": 4}, "bonds_to_the_slab_Å": {"C–Al": "2.01 to 2.46", "C–Ru": "1.85"}, "to_the_nearest_other_copy_Å": "2.56 to 2.63", "mean_bader_charge_e": -0.51, "work_function_eV": 5.35, "largest_move_of_a_slab_atom_Å": 0.4, "the_last_copy_is_bonded": "C to 1 Al", "the_last_copy's_wavenumbers_cm-1": "182 225 295 339 369 1886", "structure_Å": "C 7.13 6.35 2.13; O 7.08 6.53 3.26; C -2.00 8.84 2.13; O -2.05 9.02 3.26; C 3.81 1.37 2.13; O 3.76 1.55 3.26; C 5.47 3.86 2.13; O 5.42 4.04 3.26; C 1.46 6.54 2.13; O 1.64 6.56 3.26; C 3.12 9.03 2.13; O 3.30 9.05 3.26; C 8.93 1.56 2.13; O 9.11 1.58 3.26; C -0.20 4.05 2.13; O -0.02 4.07 3.26; C 0.49 8.82 0.98; O 0.56 8.94 2.16; C 6.30 1.35 0.98; O 6.37 1.47 2.16; C 7.96 3.84 0.98; O 8.03 3.96 2.16; C -1.17 6.33 0.98; O -1.10 6.45 2.16; C 1.24 1.86 1.89; O 1.09 1.64 3.02; C 2.90 4.35 1.89; O 2.75 4.13 3.02; C 4.56 6.84 1.89; O 4.41 6.62 3.02; C 6.22 9.33 1.89; O 6.08 9.11 3.02"}}], "denser_layers": "With 17 copies DFT's relaxations left no such layer: two copies came within bonding distance (7 starts). So the last row is where the search ended, and a real layer may saturate before or after it.", "unevenness": "In rev-vdW-DF2 these counts lie above patches of a thinner and a denser layer: 2 (0.22 eV a cell). Either the copies gather into islands, or the cell or the search missed a lower arrangement.", "whether_the_methods_agree_on_further_copies": {"margin_eV": 0.05, "on_each_member's_sign": {"agree": 6, "disagree": 1}, "on_each_pair's_order": {"agree": 18, "disagree": 1, "too_close_to_tell": 2}}, "run_times": ["a search for a fragment's layers with the learned potential PET-MAD (132 atoms): 3,800 s on 16 vCPUs (AMD EPYC).", "anneals by molecular dynamics, and relaxations with a learned potential, and not DFT, 10 runs (86 to 122 atoms): 95 to 190 s each on one shared H100.", "relaxations with a learned potential, and not DFT, 10 runs (86 to 122 atoms): 1 to 8 s each on one shared H100.", "rev-vdW-DF2 relaxation of a slab in our DFT code, 44 runs (84 to 122 atoms): 24 to 555 s each on 16 vCPUs (AMD EPYC).", "rev-vdW-DF2 single point on a slab in our DFT code, with a search for lower electronic states, 9 runs (84 to 116 atoms): 19 to 293 s each on 16 vCPUs (AMD EPYC).", "r²SCAN+rVV10 single point on a slab in our DFT code, with a search for lower electronic states, 8 runs (84 to 116 atoms): 89 to 174 s each on 16 vCPUs (AMD EPYC, Intel Xeon).", "optB88-vdW single point on a slab in our DFT code, with a search for lower electronic states, 8 runs (84 to 116 atoms): 35 to 54 s each on 16 vCPUs (AMD EPYC).", "RPBE single point on a slab in our DFT code, with a search for lower electronic states, 8 runs (84 to 116 atoms): 21 to 45 s each on 16 vCPUs (AMD EPYC).", "rev-vdW-DF2 force constants of an adsorbate by finite differences in our DFT code, 7 runs (86 to 116 atoms): 103 to 153 s each on 16 vCPUs (AMD EPYC)."]}